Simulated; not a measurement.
{"material": "amorphous SiO₂/largely crystalline HfO₂ with an oxide layer of 50% Cs and 50% Hg", "family": "dipole layers between amorphous silica and largely crystalline hafnia", "design": {"dopant": "Hg", "codopant": "Cs", "share": 50}, "added_cations_1e14_per_cm2": {"Cs": 3.63, "Hg": 3.63}, "method": "Learned potentials made this structure. NEP89 quenched the two films, and PET-MAD relaxed them, and then, with every mass set to 25 u, melted the middle of the stack at 5000 K, held it at 3200 K for 4.5 ps, cooled it to 1400 K in 9 ps and then to 100 K, and relaxed it. r²SCAN at 500 eV (PAW, Γ point, dipole correction) then relaxed it for up to 12 steps, towards 0.12 eV/Å. Atoms tagged 0 stayed where the potentials put them, and those tagged 2 moved as one body. The undoped stacks' and crystalline oxides' values were calculated beforehand in the DFT code, with the same PAW files. A threshold shift is the vacuum step of a blank, which is the same stack with a layer of HfO₂, less this stack's.", "check_against_measurements": "This method missed its check: for six elements, differences between mean shifts were 0.32 V off, where 0.25 was allowed and predicting no change gives 0.44. That supports a large change's direction, and not its size. The other quantities are unchecked. No measured shift was compared for Cs. No measured shift was compared for Hg.", "limits": "There is no silicon channel, gate metal or fixed charge, and the layer was put at the interface by hand. The potentials have no explicit long-range electrostatics. PET-MAD's energies favour large dipoles more than r²SCAN's do, so it probably exaggerates differences between layers. The slab's free faces can set its gap. The melt's height is fixed by an assumed volume for each oxide, which the added thickness mostly repeats.", "note": "This is one small glass. Its step scatters from glass to glass by 0.6 to 1.2 V, depending on the layer, so only the mean of many is a prediction. A state's shares are as the DFT code divides it among the atoms, and another division would give other shares.", "zero_of_the_shifts": "The blank only adds HfO₂ to HfO₂, which should shift nothing, yet its vacuum step lies 0.26 ± 0.05 V from that of the stack with no layer, for an unknown cause. So the zero of these shifts is unsure by about that much, and those from the blank were mostly more negative than the measured ones.", "threshold_shift_of_all_cells_V": {"mean": -1.656, "standard_error": 0.107, "cells": 99, "mean_from_the_stack_with_no_layer": -1.392}, "r2SCAN": {"vacuum_step_hafnia_less_silica_eV": 0.241, "slab_gap_eV": 2.792, "highest_filled_state_shares": {"O": 0.96, "Si": 0.0, "Hf": 0.04, "Hg": 0.0, "Cs": 0.0}, "lowest_empty_state_shares": {"O": 0.52, "Si": 0.08, "Hf": 0.03, "Hg": 0.32, "Cs": 0.05}, "threshold_shift_V": -1.191, "largest_force_left_eV_per_angstrom": 0.051, "dopants": {"Cs": {"effective_coordination_number": 5.72, "oxygen_bond_angstrom": 3.166, "share_of_its_oxygens_on_Si": 0.86, "share_of_its_oxygens_on_Hf": 0.43}, "Hg": {"effective_coordination_number": 2.33, "oxygen_bond_angstrom": 2.055, "share_of_its_oxygens_on_Si": 0.56, "share_of_its_oxygens_on_Hf": 0.44}}, "Si_O_Si_bridges": 41, "oxygens_on_one_Si": 14, "O_O_bonds": 0}, "structure_from_the_learned_potentials": {"cell_angstrom": [10.5, 10.5, 30.0], "elements": "O O O O Si O O Si O O O Si O O Si O O Si O O O O O O O O O O Si O Si O Si O O Si O Si O O O O Si O Si O O Si O O Si Si Si O O Si O O O O O Si Si O Si Si O Si Si Si O O O O O O O O O O Hf Hf Hf Hf Hf O Hf O O Hf Hf O O O O O O O O Hf O O O Hf Hf O Hf O O Hf Hf O Hf O O Hf O O O O O O Hf O O Hf Hf Hf O O Hf Hf Hf O Hf O O O O O O O O O O Hg Hg O Cs Hg O O Cs Cs Hg Cs O O", "tags": "01000010101100001000110010110110011101110110101010101000111111100011011021212121222121112212122222112212122111122221211112211211211122221111122111111111111111", "positions_angstrom": [[1.927, 1.31, 7.726], [6.78, 5.725, 9.583], [3.949, 4.829, 5.955], [0.362, 1.265, 5.605], [1.901, 1.433, 6.093], [4.692, 8.739, 5.471], [1.084, 4.097, 16.127], [2.369, 4.428, 6.085], [4.451, 2.414, 12.338], [0.579, 6.617, 7.529], [2.265, 1.644, 13.499], [7.443, 4.21, 9.923], [9.398, 4.539, 7.306], [5.057, 4.369, 8.156], [8.849, 8.543, 6.15], [2.846, 0.21, 5.579], [8.268, 3.214, 20.498], [0.757, 1.27, 8.842], [10.086, 7.746, 5.429], [2.122, 8.178, 5.95], [8.096, 6.952, 12.803], [6.699, 1.119, 11.438], [7.41, 8.107, 5.518], [7.438, 3.297, 8.531], [2.756, 3.413, 9.404], [5.612, 6.641, 6.764], [5.625, 6.913, 11.652], [4.81, 7.689, 9.328], [5.364, 5.053, 6.725], [5.593, 2.594, 19.926], [5.643, 2.342, 11.241], [6.166, 9.104, 7.589], [8.04, 3.655, 7.054], [6.549, 3.672, 11.196], [0.639, 4.932, 9.662], [9.536, 9.114, 9.178], [9.86, 1.13, 8.038], [1.315, 0.8, 14.544], [5.772, 7.529, 14.077], [1.964, 3.702, 11.846], [2.357, 2.89, 5.531], [8.162, 9.844, 9.833], [5.397, 6.41, 10.157], [6.804, 4.389, 6.244], [1.464, 3.664, 10.304], [1.598, 4.3, 7.54], [8.799, 3.313, 15.568], [5.981, 8.136, 6.281], [8.89, 4.354, 10.533], [1.528, 5.65, 5.33], [6.667, 7.612, 12.722], [9.491, 1.085, 6.451], [4.267, 3.847, 9.424], [8.904, 10.156, 5.999], [3.611, 9.394, 7.777], [0.962, 7.053, 6.011], [4.942, 2.411, 9.793], [3.328, 4.12, 14.043], [10.122, 8.033, 10.19], [0.445, 10.128, 9.325], [4.297, 5.202, 10.351], [6.861, 10.124, 10.779], [7.769, 4.3, 16.353], [8.875, 8.168, 7.725], [4.966, 9.235, 8.668], [0.256, 5.11, 8.044], [6.23, 3.842, 16.035], [3.019, 2.991, 12.954], [3.306, 9.262, 6.177], [1.872, 8.356, 15.259], [5.452, 10.128, 9.898], [8.444, 2.309, 6.231], [2.609, 6.676, 24.608], [2.489, 0.28, 21.12], [2.605, 1.427, 24.611], [8.473, 6.114, 18.798], [6.106, 9.116, 24.666], [10.024, 2.513, 18.2], [4.354, 1.466, 22.656], [1.291, 0.428, 18.818], [9.607, 5.305, 23.136], [4.357, 2.719, 24.241], [0.858, 7.968, 24.238], [10.472, 2.511, 16.318], [7.856, 7.969, 24.238], [4.347, 1.645, 17.124], [10.379, 9.312, 19.575], [9.705, 0.584, 20.693], [7.856, 1.469, 22.656], [0.857, 2.718, 24.239], [1.14, 1.794, 20.431], [2.607, 9.116, 24.67], [2.763, 9.041, 16.484], [0.858, 4.19, 22.85], [0.853, 1.467, 22.654], [2.607, 3.868, 24.668], [9.605, 6.673, 24.608], [7.854, 6.718, 22.654], [0.448, 5.7, 18.472], [2.893, 0.214, 17.544], [6.105, 6.675, 24.608], [9.607, 3.864, 24.662], [4.442, 4.384, 18.349], [2.609, 0.055, 23.142], [9.779, 6.86, 17.275], [6.106, 1.426, 24.611], [6.106, 5.305, 23.137], [9.548, 8.718, 17.906], [1.209, 7.942, 19.905], [7.722, 6.859, 20.48], [5.826, 2.741, 17.821], [7.856, 9.442, 22.85], [6.107, 0.055, 23.141], [9.607, 9.113, 24.662], [6.107, 3.867, 24.665], [0.976, 6.075, 20.442], [4.354, 6.716, 22.651], [8.39, 5.801, 16.173], [4.178, 10.249, 18.98], [0.642, 3.691, 20.206], [7.698, 3.829, 17.937], [4.356, 4.189, 22.851], [4.356, 7.967, 24.238], [2.621, 7.385, 14.258], [6.062, 5.342, 20.955], [7.857, 2.719, 24.239], [7.792, 1.406, 20.456], [9.371, 4.2, 19.239], [4.357, 9.44, 22.852], [2.777, 5.347, 20.945], [4.443, 4.297, 20.399], [4.295, 0.952, 20.533], [9.608, 0.054, 23.139], [0.86, 9.441, 22.852], [2.607, 5.304, 23.138], [7.856, 4.191, 22.849], [7.157, 1.114, 18.417], [1.734, 1.231, 16.088], [9.57, 5.586, 21.005], [8.942, 8.427, 20.572], [0.585, 7.571, 15.906], [9.607, 1.422, 24.611], [0.856, 6.716, 22.654], [6.312, 7.816, 19.467], [10.298, 1.329, 14.572], [6.706, 9.619, 18.754], [9.068, 6.416, 10.817], [6.173, 0.266, 21.061], [5.245, 7.032, 16.945], [2.735, 4.194, 17.213], [3.071, 2.602, 20.239], [1.442, 9.703, 14.329], [0.038, 5.437, 13.743], [2.282, 8.651, 11.495], [4.397, 5.902, 13.887], [7.278, 0.906, 14.454], [6.795, 9.164, 12.077], [0.656, 2.267, 10.072]]}, "structure_after_r2SCAN": {"cell_angstrom": [10.5, 10.5, 30.0], "elements": "O O O O Si O O Si O O O Si O O Si O O Si O O O O O O O O O O Si O Si O Si O O Si O Si O O O O Si O Si O O Si O O Si Si Si O O Si O O O O O Si Si O Si Si O Si Si Si O O O O O O O O O O Hf Hf Hf Hf Hf O Hf O O Hf Hf O O O O O O O O Hf O O O Hf Hf O Hf O O Hf Hf O Hf O O Hf O O O O O O Hf O O Hf Hf Hf O O Hf Hf Hf O Hf O O O O O O O O O O Hg Hg O Cs Hg O O Cs Cs Hg Cs O O", "tags": "01000010101100001000110010110110011101110110101010101000111111100011011021212121222121112212122222112212122111122221211112211211211122221111122111111111111111", "positions_angstrom": [[1.927, 1.31, 7.726], [6.826, 5.748, 9.542], [3.949, 4.829, 5.955], [0.362, 1.265, 5.605], [1.901, 1.433, 6.093], [4.692, 8.739, 5.471], [1.433, 4.961, 16.458], [2.369, 4.428, 6.085], [4.484, 2.699, 12.39], [0.579, 6.617, 7.529], [2.374, 2.116, 13.716], [7.483, 4.245, 9.896], [9.398, 4.539, 7.306], [5.057, 4.369, 8.156], [8.849, 8.543, 6.15], [2.846, 0.21, 5.579], [8.476, 4.255, 20.825], [0.757, 1.27, 8.842], [10.086, 7.746, 5.429], [2.122, 8.178, 5.95], [8.27, 7.182, 12.9], [6.646, 1.191, 11.451], [7.41, 8.107, 5.518], [7.438, 3.297, 8.531], [2.772, 3.501, 9.42], [5.612, 6.641, 6.764], [5.854, 6.882, 11.7], [4.876, 7.728, 9.399], [5.364, 5.053, 6.725], [5.83, 3.651, 20.264], [5.647, 2.458, 11.279], [6.166, 9.104, 7.589], [8.04, 3.655, 7.054], [6.625, 3.736, 11.206], [0.637, 4.969, 9.646], [9.519, 9.128, 9.215], [9.86, 1.13, 8.038], [1.43, 1.512, 14.916], [5.92, 7.776, 14.097], [1.961, 3.87, 11.837], [2.357, 2.89, 5.531], [8.162, 9.959, 9.786], [5.491, 6.452, 10.208], [6.804, 4.389, 6.244], [1.47, 3.725, 10.308], [1.598, 4.3, 7.54], [9.127, 4.334, 15.88], [5.981, 8.136, 6.281], [8.946, 4.356, 10.473], [1.528, 5.65, 5.33], [6.799, 7.758, 12.736], [9.491, 1.085, 6.451], [4.279, 3.926, 9.455], [8.904, 10.156, 5.999], [3.611, 9.394, 7.777], [0.962, 7.053, 6.011], [4.939, 2.488, 9.843], [3.347, 4.631, 13.925], [10.039, 8.058, 10.26], [0.446, 10.147, 9.352], [4.37, 5.266, 10.386], [6.853, 10.225, 10.733], [8.044, 5.286, 16.652], [8.875, 8.168, 7.725], [4.966, 9.235, 8.668], [0.256, 5.11, 8.044], [6.512, 4.806, 16.3], [3.077, 3.375, 12.985], [3.306, 9.262, 6.177], [2.169, 9.158, 15.706], [5.446, 10.205, 9.845], [8.444, 2.309, 6.231], [2.864, 7.748, 24.961], [2.748, 1.329, 21.468], [2.86, 2.499, 24.964], [8.676, 7.103, 19.138], [6.362, 10.188, 25.02], [10.28, 3.533, 18.507], [4.609, 2.538, 23.01], [1.559, 1.464, 19.152], [9.863, 6.377, 23.49], [4.612, 3.792, 24.594], [1.113, 9.04, 24.592], [10.75, 3.429, 16.653], [8.111, 9.041, 24.591], [4.539, 2.698, 17.516], [10.613, 10.35, 19.904], [9.963, 1.628, 21.038], [8.111, 2.541, 23.009], [1.112, 3.79, 24.592], [1.401, 2.826, 20.806], [2.863, 10.189, 25.023], [3.03, 9.972, 16.87], [1.114, 5.262, 23.204], [1.108, 2.54, 23.008], [2.863, 4.94, 25.021], [9.861, 7.745, 24.962], [8.109, 7.79, 23.007], [0.662, 6.686, 18.837], [3.147, 1.185, 17.907], [6.36, 7.747, 24.962], [9.862, 4.936, 25.015], [4.728, 5.454, 18.701], [2.865, 1.127, 23.495], [9.987, 7.851, 17.67], [6.362, 2.498, 24.964], [6.362, 6.377, 23.491], [9.84, 9.748, 18.208], [1.425, 8.972, 20.242], [7.946, 7.884, 20.821], [6.076, 3.755, 18.177], [8.112, 10.514, 23.204], [6.362, 1.127, 23.494], [9.863, 10.185, 25.015], [6.363, 4.939, 25.018], [1.21, 7.11, 20.803], [4.61, 7.788, 23.005], [8.638, 6.802, 16.486], [4.419, 11.274, 19.348], [0.863, 4.707, 20.572], [7.962, 4.821, 18.229], [4.612, 5.262, 23.204], [4.612, 9.039, 24.592], [2.998, 8.207, 14.734], [6.317, 6.405, 21.308], [8.113, 3.792, 24.592], [8.048, 2.44, 20.826], [9.616, 5.202, 19.582], [4.612, 10.512, 23.205], [3.024, 6.401, 21.285], [4.692, 5.358, 20.761], [4.547, 2.007, 20.888], [9.864, 1.127, 23.492], [1.116, 10.513, 23.205], [2.863, 6.376, 23.491], [8.112, 5.263, 23.203], [7.377, 2.142, 18.782], [1.951, 2.071, 16.375], [9.804, 6.638, 21.346], [9.154, 9.478, 20.871], [0.911, 8.337, 16.34], [9.862, 2.495, 24.964], [1.111, 7.788, 23.007], [6.556, 8.817, 19.744], [10.457, 2.151, 14.932], [6.923, 10.644, 19.093], [9.108, 6.367, 11.023], [6.421, 1.318, 21.408], [5.55, 8.009, 17.098], [3.006, 5.194, 17.629], [3.316, 3.663, 20.619], [1.516, 10.404, 14.773], [0.407, 6.352, 14.124], [2.209, 9.378, 11.936], [4.509, 6.289, 14.078], [7.605, 2.436, 14.29], [6.826, 9.232, 11.987], [0.719, 2.286, 10.07]]}, "run_times": ["melt and quench of 2 cells with the learned potential PET-MAD, 64 runs (158 atoms): 2,548 to 8,130 s each on 4 vCPUs (AMD EPYC, Intel Xeon).", "r²SCAN relaxation, 119 runs (158 atoms): 164 to 1,508 s each on 16 vCPUs (AMD EPYC, Intel Xeon).", "HSE06 single point, 3 runs (158 atoms): 474 to 675 s each on 16 vCPUs (AMD EPYC)."]}